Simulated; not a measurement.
{"property": "energy of a planar fault", "host": "InP", "host_structure": "zinc-blende", "fault": "coherent twin boundary on (1 1 1)", "condition": "−2% of biaxial strain", "series": ["The coherent twin boundary on (1 1 1) in zinc-blende InP, by biaxial strain"], "definition": "The energy is the excess over the perfect crystal, for each unit of the fault's area. The twin is a rotated one, which keeps the crystal's polarity. The strain lies in the fault's plane, and the crystal is free along the normal.", "method": "r²SCAN, with plane waves and PAW, in a periodic cell of 40 atoms with no vacuum, and two boundaries in its 69 Å. The stacking defines the structure, so none was searched for. The atoms and the cell relaxed along the normal, keeping the threefold symmetry. The plane waves faded out smoothly about a cutoff of 360 eV, with Gaussian smearing of 0.01 eV, and energies are taken to zero width. It was relaxed on 7×7×1 k-points, and its energy is on 11×11×1. The DFT code's search for lower electronic states ran on each final structure, and included magnetic ones. HSE06, PBEsol and LDA repeated it as single points on r²SCAN's structures, at 300, 300 and 300 eV. The structures were scaled by 0.995 for PBEsol and 0.987 for LDA, which brings the pure host to that functional's own volume. HSE06 took the coarser mesh, and its energies add r²SCAN's change from that to the finer one. TASK gave band edges alone. There is no spin–orbit coupling, and no vibration or temperature. Neighbours are listed out to 3.12 Å, or to 1.22 times the nearest one's distance if that is more.", "known_errors": "Against measured intrinsic, I2 and single Shockley faults in 20 semiconductors, the median error was 10% (6 mJ/m²) in r²SCAN, 11% in HSE06, 18% in PBEsol and 29% in LDA. r²SCAN missed by a factor of 1.7 to 4.6 in ZnO, where it was low, and in GaN, InN, BeO, ZnS and ZnSe, where it was high. Other stackings' energies weren't checked. Cells half as long again moved 14 faults' energies by 1.2 mJ/m² (0.5%) on average, and at most by 9 (2.5%). The effect of strain or of carriers hasn't been checked against measurements.", "fault_energy_mJ_per_m2": {"r2SCAN": 5.7, "HSE06": 4.9, "PBEsol": 5.2, "LDA": 5.8}, "agreement": "The methods agree on the sign. They span 0.9, or 17% of their mean size.", "band_edges": {"about": "These are one-electron levels of the repeated cell, with no exciton. Each shift is from the perfect crystal's edge, aligned by the atoms' potentials midway between faults, and a narrowing over the gap means that the bands overlap. r²SCAN looked for the edges at the crystal's valleys and along lines of the plane's zone, and the other functionals took its best k-points, which are in the cell's first two reciprocal vectors. A share is a level's within 4 Å of a fault's middle, where 20% of the atoms lie. A level that the fault binds weakly or repels depends on the faults' spacing, and on the field that their steps of potential leave between them. A shift away from the gap comes from the repetition, and a lone fault has none. Against 12 measured falls of an exciton's energy at stacking faults, HSE06's narrowing had a median error of 23% (0.03 eV). It was within 15% for six of seven faults in 4H-SiC and 78% too large for the (4,1) fault, and 31 to 52% too small in GaN, ZnO and GaAs. Other boundaries' levels weren't checked. Cells half as long again moved five narrowings by 0.02 eV (14%) on average, and more than doubled 3C-SiC's, which is polar.", "HSE06": {"perfect_gap_eV": 1.414, "narrowing_eV": -0.003, "last_filled_level": {"shift_eV": 0.005, "share_near_a_fault": 0.24, "k_in_the_plane": [0.0, 0.0]}, "first_empty_level": {"shift_eV": 0.008, "share_near_a_fault": 0.18, "k_in_the_plane": [0.0, 0.0]}}, "r2SCAN": {"perfect_gap_eV": 1.083, "narrowing_eV": -0.003, "last_filled_level": {"shift_eV": 0.005, "share_near_a_fault": 0.24, "k_in_the_plane": [0.0, 0.0]}, "first_empty_level": {"shift_eV": 0.008, "share_near_a_fault": 0.18, "k_in_the_plane": [0.0, 0.0]}}, "TASK": {"perfect_gap_eV": 1.867, "narrowing_eV": -0.004, "last_filled_level": {"shift_eV": 0.004, "share_near_a_fault": 0.23, "k_in_the_plane": [0.0, 0.0]}, "first_empty_level": {"shift_eV": 0.008, "share_near_a_fault": 0.18, "k_in_the_plane": [0.0, 0.0]}}, "agreement_on_the_narrowing": "Every method is within 0.01 of zero."}, "rise_in_an_electron's_potential_energy_across_the_fault_towards_the_cation_face_eV": {"r2SCAN": 0.006, "HSE06": 0.01, "PBEsol": 0.004, "LDA": 0.0}, "at_the_fault_r2SCAN": {"energy_for_each_cell_of_the_plane_meV": 5.2, "area_of_that_cell_ang2": 14.51, "on_the_coarser_mesh_mJ_per_m2": 5.5, "expansion_along_the_normal_ang": 0.005, "layers_by_cubic_or_hexagonal_stacking": "ccccchccccccccchcccc", "nearest_inequivalent_atoms": [{"element": "In", "height_ang": -4.73, "stacking": "cubic", "neighbours_ang": "3 P at 2.529, 1 P at 2.550", "bader_charge_e": 0.98}, {"element": "P", "height_ang": -2.18, "stacking": "cubic", "neighbours_ang": "3 In at 2.530, 1 In at 2.550", "bader_charge_e": -0.98}, {"element": "In", "height_ang": -1.28, "stacking": "hexagonal", "neighbours_ang": "3 P at 2.530, 1 P at 2.557", "bader_charge_e": 0.98}, {"element": "P", "height_ang": 1.28, "stacking": "hexagonal", "neighbours_ang": "3 In at 2.529, 1 In at 2.557", "bader_charge_e": -0.98}, {"element": "In", "height_ang": 2.18, "stacking": "cubic", "neighbours_ang": "3 P at 2.529, 1 P at 2.550", "bader_charge_e": 0.98}, {"element": "P", "height_ang": 4.73, "stacking": "cubic", "neighbours_ang": "3 In at 2.529, 1 In at 2.550", "bader_charge_e": -0.98}]}, "perfect_crystal_r2SCAN": {"space_group": "F-43m (216)", "unstrained_cell_to_which_the_indices_refer": {"a_ang": 5.907, "b_ang": 5.907, "c_ang": 5.907, "alpha": 90.0, "beta": 90.0, "gamma": 90.0}, "bulk_modulus_at_fixed_shape_and_sites_GPa": 68, "unstrained_gap_eV": 1.03, "stress_xx_yy_zz_GPa_tension_positive": [-3.1, -3.1, 0.0], "atoms": [{"element": "P", "neighbours_ang": "3 In at 2.529, 1 In at 2.551", "bader_charge_e": -0.98}, {"element": "In", "neighbours_ang": "3 P at 2.529, 1 P at 2.551", "bader_charge_e": 0.98}]}, "structure_r2SCAN": {"space_group": "P6_3mc (186)", "cell_ang": [[4.093, 0.0, 0.0], [2.047, 3.545, 0.0], [0.0, 0.0, 69.035]], "atoms_ang": ["In 0.000 0.000 -0.005", "P 0.000 0.000 2.546", "In 4.093 2.363 3.447", "P 4.093 2.363 5.997", "In 2.047 1.182 6.898", "P 2.047 1.182 9.449", "In 0.000 0.000 10.349", "P 0.000 0.000 12.900", "In 4.093 2.363 13.800", "P 4.093 2.363 16.350", "In 2.047 1.182 17.253", "P 2.047 1.182 19.809", "In 4.093 2.363 20.709", "P 4.093 2.363 23.259", "In 0.000 0.000 24.159", "P 0.000 0.000 26.710", "In 2.047 1.182 27.610", "P 2.047 1.182 30.161", "In 4.093 2.363 31.062", "P 4.093 2.363 33.612", "In 0.000 0.000 34.513", "P 0.000 0.000 37.063", "In 2.047 1.182 37.964", "P 2.047 1.182 40.515", "In 4.093 2.363 41.415", "P 4.093 2.363 43.966", "In 0.000 0.000 44.867", "P 0.000 0.000 47.417", "In 2.047 1.182 48.318", "P 2.047 1.182 50.867", "In 4.093 2.363 51.770", "P 4.093 2.363 54.327", "In 2.047 1.182 55.227", "P 2.047 1.182 57.776", "In 0.000 0.000 58.677", "P 0.000 0.000 61.227", "In 4.093 2.363 62.128", "P 4.093 2.363 64.678", "In 2.047 1.182 65.579", "P 2.047 1.182 68.130"]}, "run_times": ["r²SCAN relaxation of the perfect crystal, in the DFT code (2 atoms): 7 s on 8 vCPUs (AMD EPYC).", "r²SCAN relaxation of a fault, with single points of it and of the perfect crystal, in the DFT code (40 atoms): 201 s on 16 vCPUs (AMD EPYC).", "HSE06 single points on r²SCAN's structures, in the DFT code (40 atoms): 580 s on 16 vCPUs (Intel Xeon).", "PBEsol search for the perfect crystal's volume, in the DFT code (2 atoms): 4 s on 8 vCPUs (AMD EPYC).", "PBEsol single points on r²SCAN's structures, in the DFT code (40 atoms): 152 s on 16 vCPUs (Intel Xeon).", "LDA search for the perfect crystal's volume, in the DFT code (2 atoms): 4 s on 8 vCPUs (AMD EPYC).", "LDA single points on r²SCAN's structures, in the DFT code (40 atoms): 171 s on 16 vCPUs (Intel Xeon).", "TASK single points on r²SCAN's structures, in the DFT code (40 atoms): 316 s on 16 vCPUs (Intel Xeon)."]}